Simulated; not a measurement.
{"formula": "Hf3ZrO8", "space_group": "P-1", "property": "electric field gradients and quadrupole couplings", "method": {"name": "r²SCAN", "program": "dft", "known_error": "In our tests on 74 crystals, 83 quadrupole couplings of various elements lay typically 10% from the measured ones, and within 25% four times in five, though small ones can be far off."}, "notes": ["The gradients are for atoms at rest. Vzz is the tensor's principal value of largest size. A coupling is the size of eQVzz/h, for the isotope's tabulated quadrupole moment Q (Stone, IAEA, INDC(NDS)-0833, 2021). A site's number counts its element's sites in the structure's order.", "Spin–orbit coupling is left out, which can move the gradients at and beside Hf. In our tests it moved some heavy elements' by next to nothing, and Bi's in Bi₂Se₃ by over half.", "The remaining notes are on the crystal's structure and ground state.", "The gap in r²SCAN is typically 20 to 30% too narrow, by our tests."], "caution": "Some of these results are doubtful; see the notes after them.", "structure": {"cell": {"a": 5.124, "b": 5.304, "c": 10.385, "alpha": 89.94, "beta": 89.92, "gamma": 80.54}, "sites": [["Hf", "2i", 0.2232, 0.2082, 0.4791], ["Hf", "2i", 0.2236, 0.2084, 0.9794], ["Hf", "2i", 0.2244, 0.7089, 0.7712], ["Zr", "2i", 0.224, 0.7088, 0.2711], ["O", "2i", 0.0497, 0.9791, 0.1281], ["O", "2i", 0.0504, 0.4769, 0.1206], ["O", "2i", 0.0526, 0.9777, 0.6284], ["O", "2i", 0.0536, 0.4797, 0.6207], ["O", "2i", 0.4289, 0.3458, 0.8335], ["O", "2i", 0.4303, 0.342, 0.3333], ["O", "2i", 0.4306, 0.844, 0.4175], ["O", "2i", 0.4314, 0.8451, 0.9164]], "relaxed_in": "r²SCAN", "starting_structure": "an ordered model of a disordered alloy, made by putting other elements into a structure from the Materials Project or the Crystallography Open Database and relaxing it with the learned potential PET-OMat"}, "values": {"sites": {"Hf1": {"Vzz_1e21_V_per_m2": 12.4, "asymmetry": 0.11, "isotope": "177Hf", "quadrupole_coupling_size_MHz": 1008, "highest_NQR_line_MHz": 216}, "Hf2": {"Vzz_1e21_V_per_m2": 12.6, "asymmetry": 0.16, "isotope": "177Hf", "quadrupole_coupling_size_MHz": 1028, "highest_NQR_line_MHz": 220}, "Hf3": {"Vzz_1e21_V_per_m2": 12.6, "asymmetry": 0.1, "isotope": "177Hf", "quadrupole_coupling_size_MHz": 1029, "highest_NQR_line_MHz": 220}, "Zr": {"Vzz_1e21_V_per_m2": 5.57, "asymmetry": 0.04, "isotope": "91Zr", "quadrupole_coupling_size_MHz": 23.7, "highest_NQR_line_MHz": 7.11}, "O1": {"Vzz_1e21_V_per_m2": 1.2, "asymmetry": 0.54, "Vzz_axis": "at 65° to its shortest bond (to Zr)", "isotope": "17O", "quadrupole_coupling_size_MHz": 0.743, "highest_NQR_line_MHz": 0.212}, "O2": {"Vzz_1e21_V_per_m2": 1.0, "asymmetry": 0.84, "Vzz_axis": "at 66° to its shortest bond (to Hf)", "isotope": "17O", "quadrupole_coupling_size_MHz": 0.617, "highest_NQR_line_MHz": 0.168}, "O3": {"Vzz_1e21_V_per_m2": 1.2, "asymmetry": 0.94, "Vzz_axis": "at 63° to its shortest bond (to Hf)", "isotope": "17O", "quadrupole_coupling_size_MHz": 0.74, "highest_NQR_line_MHz": 0.198}, "O4": {"Vzz_1e21_V_per_m2": 1.15, "asymmetry": 0.92, "Vzz_axis": "at 63° to its shortest bond (to Hf)", "isotope": "17O", "quadrupole_coupling_size_MHz": 0.711, "highest_NQR_line_MHz": 0.19}, "O5": {"Vzz_1e21_V_per_m2": 1.24, "asymmetry": 0.65, "Vzz_axis": "towards a neighbouring Hf", "isotope": "17O", "quadrupole_coupling_size_MHz": 0.766, "highest_NQR_line_MHz": 0.215}, "O6": {"Vzz_1e21_V_per_m2": 1.22, "asymmetry": 0.85, "Vzz_axis": "towards a neighbouring Hf", "isotope": "17O", "quadrupole_coupling_size_MHz": 0.758, "highest_NQR_line_MHz": 0.205}, "O7": {"Vzz_1e21_V_per_m2": -1.04, "asymmetry": 0.92, "Vzz_axis": "at 82° to its shortest bond (to Hf)", "isotope": "17O", "quadrupole_coupling_size_MHz": 0.646, "highest_NQR_line_MHz": 0.173}, "O8": {"Vzz_1e21_V_per_m2": 1.23, "asymmetry": 0.9, "Vzz_axis": "towards a neighbouring Hf", "isotope": "17O", "quadrupole_coupling_size_MHz": 0.76, "highest_NQR_line_MHz": 0.204}}}, "ground_state": {"method": "r²SCAN", "program": "dft", "energy_above_hull_meV_per_atom": 0, "magnetic_order": "none"}, "notes_on_the_results": {"notes": ["By Löwdin's projections, O5's p orbital along the axis of Vzz holds 1.63 electrons, and the two across it 1.68 each on average; O6's p orbital along the axis of Vzz holds 1.63 electrons, and the two across it 1.68 each on average; O8's p orbital along the axis of Vzz holds 1.63 electrons, and the two across it 1.68 each on average. These counts move charge from anions to cations, so they compare only between sites with like neighbours, and to about 0.03 electron. In our tests an imbalance of under 0.2 electron followed the gradient poorly.", "Where the asymmetry is near 1, Vzz's sign and axis say little."]}, "run_times": {"this_property": ["r²SCAN single point with electric field gradients (24 atoms, 144 k-points): 18 s on 16 vCPUs (AMD EPYC).", "r²SCAN single point (24 atoms, 144 k-points): 20 s on 16 vCPUs (AMD EPYC).", "Together these used 10 vCPU-minutes."]}}